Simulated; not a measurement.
{"formula": "K2UF6", "space_group": "P-62m", "property": "magnetic ground state among collinear orders", "method": {"name": "r²SCAN+U (U = 1 eV on uranium)", "program": "dft", "known_error": "On oxides and halides of Ce and uranium we have tested it on only two measured magnets, which are too few to give its error."}, "notes": ["The moments are spins alone, and a site's is that within a sphere whose radius is about 0.4 of its atom's shortest bond.", "The values with spin–orbit coupling rest on a further run, with no atom moved and the spins started along c. All the others leave it out.", "The moments on uranium are the spins alone, without the orbital moment, which opposes the spin and is usually as large or larger. The real moments on uranium, and their order, may be quite different, or they may vanish.", "In our tests on UO₂, CeO₂ and CeF₃, the gap in r²SCAN+U was about 1 to 3 eV too narrow (against the measured gaps in Chen and Kaltsoyannis, J. Phys. Chem. C 126, 11426, 2022; Lukens et al., Chemical Science, 2023; and Itoh et al., Journal of Luminescence, 2009).", "With spin–orbit coupling a gap in r²SCAN+U is usually too narrow, so it needn't be nearer the real one than the gap without."], "caution": "Some of these results are doubtful; see the notes after them.", "structure": {"cell": {"a": 6.548, "c": 3.713}, "sites": [["K", "2c", "1/3", "2/3", 0], ["U", "1b", 0, 0, 0.5], ["F", "3f", 0.2272, 0, 0], ["F", "3g", 0.6536, 0, 0.5]], "relaxed_in": "r²SCAN+U (U = 1 eV on uranium)", "starting_structure": "a measured one from the Crystallography Open Database"}, "values": {"magnetic_order": "antiferromagnetic", "kind_of_order_is_decided_in_this_method": true, "net_moment_μB_per_formula_unit": 0.0, "site_moments_μB": {"U": [1.7, -1.7]}, "with_spin_orbit": {"sizes_of_spin_moments_μB": {"U": 1.61}}, "without_it_on_the_same_k_points": {"sizes_of_spin_moments_μB": {"U": 1.7}}, "list_of_orders": [{"order": "the ground state's order (spins opposed in all of the U–U pairs at 3.71 Å and none at 6.55 Å)", "energy_meV_per_magnetic_atom": -3.2}, {"order": "spins opposed in all of the U–U pairs at 3.71 Å and 2/3 at 6.55 Å", "energy_meV_per_magnetic_atom": -3.2}, {"order": "spins opposed in half of the U–U pairs at 3.71 Å and none at 6.55 Å", "energy_meV_per_magnetic_atom": -1.6}, {"order": "spins opposed in half of the U–U pairs at 3.71 Å and 2/3 at 6.55 Å", "energy_meV_per_magnetic_atom": -1.6}, {"order": "parallel spins", "energy_meV_per_magnetic_atom": 0}]}, "ground_state": {"method": "r²SCAN+U", "program": "dft", "energy_above_hull_meV_per_atom": 0}, "notes_on_the_results": {"notes": ["By their coarse meshes of k-points, the list's energies can be several meV off.", "Spins are opposed in all of the U–U pairs at 3.71 Å. The spins form alternating (001) layers, 3.7 Å apart.", "This is the lowest state found from seven collinear starts. The list's distances and energies, per U, are from rougher runs with fewer k-points, on the structure relaxed from parallel spins. With the full k-points, and relaxed only where that promised a gain, this state lies 3.2 meV per U below parallel spins. Relaxing this order promised next to no gain, so its structure is the one to which the parallel start relaxed. The list leaves out further states, from 0.0 up.", "The electrons with a U may settle in several states, and this is the lowest that a search found in this cell."]}}